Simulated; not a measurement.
{"formula": "KPbMnBr6", "space_group": "P-31c", "property": "band gap", "method": {"name": "HSE06, without phonons or spin–orbit coupling, but for the values that name the coupling", "program": "dft", "known_error": "In our tests on 44 magnetic insulators of 3d metals, HSE06 missed the measured gap, mostly an edge of absorption, by 0.7 eV on average, and was usually too wide."}, "notes": ["The least direct gap is taken within one spin.", "HSE06's band edges were sought on its k-mesh, at points where the ground state's bands lie at or near their edges, and where its own levels pointed to a narrower gap. So a place that symmetry doesn't fix is usually taken from those bands, and is only rough.", "HSE06 can hold up moments and open a false gap in a compound that is really a metal, as many with one d electron or a mixed valence are.", "That is with the moments along c, and is only an estimate, since a magnet's band edges may be other states in the two methods.", "Coordinates of k are in the reciprocal axes of the conventional cell.", "The remaining notes are on the crystal's structure and ground state.", "r²SCAN+U+rVV10 can choose the wrong magnetic order, or give one to a crystal that really has none."], "values": {"band_gap_eV": 0.57, "gap_type": "between opposite spins", "valence_top_at": "near k = (0.25, 0.17, 0)", "conduction_bottom_at": "Γ", "least_direct_gap_eV": 0.9, "least_direct_gap_at": "Γ", "band_gap_with_spin_orbit_eV": 0.54, "sizes_of_the_largest_moments_within_atomic_spheres_μB": {"Mn": 4.55, "Pb": 0.17}}, "structure": {"cell": {"a": 7.159, "c": 13.772}, "sites": [["K", "2b", 0, 0, 0], ["Pb", "2c", "1/3", "2/3", 0.25], ["Mn", "2d", "2/3", "1/3", 0.25], ["Br", "12i", 0.019, 0.3787, 0.6337]], "relaxed_in": "r²SCAN+U+rVV10 (U = 1.7 eV on Mn)", "starting_structure": "a calculated one from the Alexandria database"}, "ground_state": {"method": "r²SCAN+U+rVV10", "program": "dft", "energy_above_hull_meV_per_atom": 84, "band_gap_eV": 0.15, "band_gap_with_spin_orbit_eV": 0.12, "magnetic_order": "ferromagnetic"}, "notes_on_the_results": {"notes": ["The valence top is in the minority spin, and the conduction bottom in the other.", "The gap with spin–orbit coupling is HSE06's, less the 0.03 eV that the coupling takes from the gap in r²SCAN+U+rVV10 on this structure.", "The coupling changes the ground state's gap by at most a third, and on average narrows its direct gaps by under a third of the least one, so the bands are taken not to be inverted by it."]}, "run_times": {"this_property": ["HSE06 single point with band energies, 2 runs (18 atoms, 18 k-points, spin-polarised): 2.5 min (bands at 3 k-points) and 3.1 min (bands at 4 k-points) on 16 vCPUs (Intel Xeon).", "HSE06 single point with band energies (18 atoms, 18 k-points, bands at 4 k-points, spin-polarised): 74 s on 32 vCPUs (Intel Xeon).", "PBEsol+U single point, 2 runs (18 atoms, 2×2×2 k-mesh, spin-polarised): 19 to 20 s each on 4 vCPUs (Intel Xeon).", "PBEsol+U search for the lowest filling of the orbitals (18 atoms, 2×2×2 k-mesh, spin-polarised, light settings): 39 s on 4 vCPUs (Intel Xeon).", "Together these used 2.2 vCPU-hours."]}}